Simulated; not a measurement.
{"material": "amorphous SiO₂/largely crystalline HfO₂ with an oxide layer of 75% U and 25% Be", "family": "dipole layers between amorphous silica and largely crystalline hafnia", "design": {"dopant": "Be", "codopant": "U", "share": 75}, "added_cations_1e14_per_cm2": {"Be": 1.81, "U": 5.44}, "method": "Learned potentials made this structure. NEP89 quenched the two films, and PET-MAD relaxed them, and then, with every mass set to 25 u, melted the middle of the stack at 5000 K, held it at 3200 K for 4.5 ps, cooled it to 1400 K in 9 ps and then to 100 K, and relaxed it. r²SCAN at 500 eV (PAW, Γ point, dipole correction) then relaxed it for up to 12 steps, towards 0.12 eV/Å. Atoms tagged 0 stayed where the potentials put them, and those tagged 2 moved as one body. The undoped stacks' and crystalline oxides' values were calculated beforehand in the DFT code, with the same PAW files. A threshold shift is the vacuum step of a blank, which is the same stack with a layer of HfO₂, less this stack's.", "check_against_measurements": "This method missed its check: for six elements, differences between mean shifts were 0.32 V off, where 0.25 was allowed and predicting no change gives 0.44. That supports a large change's direction, and not its size. The other quantities are unchecked. No measured shift was compared for Be. No measured shift was compared for U.", "limits": "There is no silicon channel, gate metal or fixed charge, and the layer was put at the interface by hand. The potentials have no explicit long-range electrostatics. PET-MAD's energies favour large dipoles more than r²SCAN's do, so it probably exaggerates differences between layers. The slab's free faces can set its gap. The melt's height is fixed by an assumed volume for each oxide, which the added thickness mostly repeats.", "note": "This is one small glass. Its step scatters from glass to glass by 0.6 to 1.2 V, depending on the layer, so only the mean of many is a prediction. A state's shares are as the DFT code divides it among the atoms, and another division would give other shares.", "zero_of_the_shifts": "The blank only adds HfO₂ to HfO₂, which should shift nothing, yet its vacuum step lies 0.26 ± 0.05 V from that of the stack with no layer, for an unknown cause. So the zero of these shifts is unsure by about that much, and those from the blank were mostly more negative than the measured ones. This layer's mean shift is negative from the blank and positive from the stack with no layer, so the calculation doesn't show which way it moves a threshold.", "threshold_shift_of_all_cells_V": {"mean": -0.044, "standard_error": 0.062, "cells": 123, "mean_from_the_stack_with_no_layer": 0.228}, "r2SCAN": {"vacuum_step_hafnia_less_silica_eV": -1.934, "slab_gap_eV": 1.124, "highest_filled_state_shares": {"O": 0.94, "Si": 0.02, "Hf": 0.01, "Be": 0.02, "U": 0.01}, "lowest_empty_state_shares": {"O": 0.13, "Si": 0.0, "Hf": 0.0, "Be": 0.0, "U": 0.87}, "threshold_shift_V": 0.516, "largest_force_left_eV_per_angstrom": 0.122, "dopants": {"Be": {"effective_coordination_number": 3.01, "oxygen_bond_angstrom": 1.576, "share_of_its_oxygens_on_Si": 0.71, "share_of_its_oxygens_on_Hf": 0.43}, "U": {"effective_coordination_number": 4.89, "oxygen_bond_angstrom": 2.045, "share_of_its_oxygens_on_Si": 0.14, "share_of_its_oxygens_on_Hf": 0.71}}, "Si_O_Si_bridges": 42, "oxygens_on_one_Si": 12, "O_O_bonds": 0}, "structure_from_the_learned_potentials": {"cell_angstrom": [10.5, 10.5, 30.0], "elements": "O O O O O O Si O O O O O Si Si O O Si O O Si O O Si Si O O O Si O Si Si O O O O O Si O O O Si O O Si Si Si O Si Si Si Si Si O O Si Si O O O O O Si O O Si O O O O O O O Hf O Hf Hf O Hf Hf Hf O Hf O O O O O O O Hf Hf O Hf Hf O O O O Hf O O O Hf O O O O Hf O O O O O Hf O O O Hf Hf Hf O Hf O O O Hf Hf O O O O O O O O O O Hf Hf O O O Hf O O Be O O O U O Be O U O U O O U U O O O O O O O O O U O O", "tags": "1101110100001111010000111111010101100110101000101111100111111001100000012111212122221221212121112122112121121112211121111222212211221222212111221111111111111111111111111111", "positions_angstrom": [[8.845, 2.777, 11.482], [9.962, 9.433, 13.944], [5.738, 10.232, 6.372], [4.441, 0.413, 17.765], [7.376, 8.345, 15.666], [8.379, 8.928, 12.037], [6.43, 6.566, 7.601], [9.887, 5.249, 11.286], [1.25, 0.537, 7.486], [0.655, 1.933, 5.365], [3.642, 8.702, 6.811], [6.142, 5.999, 9.122], [3.135, 4.038, 15.631], [4.833, 6.359, 10.03], [10.046, 1.346, 9.156], [4.604, 2.333, 9.808], [0.728, 7.141, 8.002], [2.154, 1.776, 9.598], [9.621, 7.134, 5.455], [8.644, 1.46, 8.34], [10.139, 5.967, 7.759], [3.02, 0.403, 5.693], [4.657, 3.526, 10.884], [7.201, 10.008, 12.377], [9.562, 1.07, 15.198], [7.123, 0.785, 11.372], [0.146, 7.596, 12.119], [2.177, 4.227, 12.607], [0.461, 9.756, 5.26], [8.01, 6.838, 15.412], [0.999, 1.764, 8.522], [4.2, 4.885, 10.153], [2.16, 6.698, 7.349], [0.857, 7.024, 9.661], [6.236, 3.393, 11.302], [4.944, 6.432, 6.886], [1.363, 0.512, 5.869], [7.636, 2.346, 9.263], [2.504, 4.428, 14.189], [7.773, 0.113, 8.114], [3.635, 1.081, 9.626], [8.379, 9.39, 5.943], [0.181, 1.973, 19.179], [7.14, 9.61, 7.0], [4.124, 10.233, 6.75], [3.674, 7.267, 7.521], [5.055, 9.755, 15.493], [10.28, 2.947, 6.35], [0.586, 6.373, 11.151], [4.805, 7.952, 12.783], [9.467, 8.211, 13.024], [7.415, 2.327, 10.876], [0.768, 3.405, 12.467], [0.056, 8.493, 7.406], [9.87, 8.713, 5.953], [3.398, 10.458, 12.435], [8.527, 8.414, 19.093], [1.915, 5.632, 11.789], [4.173, 5.194, 16.087], [3.45, 8.854, 12.761], [8.712, 6.291, 16.78], [9.252, 5.818, 6.403], [8.962, 2.128, 6.888], [4.996, 6.961, 11.491], [9.716, 3.908, 12.234], [9.746, 4.379, 5.759], [3.961, 7.389, 9.116], [6.796, 8.162, 7.664], [7.65, 5.815, 6.808], [4.055, 0.388, 8.244], [0.745, 3.134, 7.665], [3.749, 0.061, 10.838], [5.234, 6.88, 23.21], [5.22, 4.331, 19.991], [3.534, 3.314, 20.656], [7.492, 3.669, 14.928], [5.233, 2.996, 24.683], [6.967, 7.921, 20.5], [3.483, 4.292, 24.313], [2.04, 0.749, 19.42], [1.734, 2.997, 24.686], [6.985, 9.543, 24.311], [10.484, 0.513, 22.925], [6.983, 3.042, 22.729], [1.197, 2.14, 15.144], [5.236, 8.248, 24.681], [5.233, 0.188, 24.735], [9.247, 9.952, 20.985], [3.481, 3.041, 22.728], [0.905, 0.291, 14.284], [3.484, 9.542, 24.311], [3.995, 2.606, 15.613], [6.981, 4.292, 24.313], [8.901, 6.024, 18.737], [6.948, 10.128, 17.555], [9.846, 8.933, 16.532], [3.484, 0.514, 22.921], [0.219, 6.977, 18.953], [8.731, 6.878, 23.211], [10.487, 8.293, 22.725], [3.228, 9.923, 20.283], [6.884, 1.932, 19.033], [10.484, 9.54, 24.312], [2.891, 8.646, 17.913], [3.485, 5.765, 22.924], [1.7, 7.386, 21.076], [5.192, 2.077, 21.183], [1.733, 6.878, 23.209], [8.649, 1.991, 21.037], [1.473, 0.878, 17.372], [5.246, 8.284, 18.909], [8.734, 8.247, 24.682], [8.733, 0.189, 24.74], [6.902, 3.155, 20.636], [6.906, 5.628, 15.1], [7.436, 0.12, 13.884], [10.484, 3.04, 22.731], [10.351, 3.388, 20.471], [10.363, 8.299, 20.564], [1.605, 5.461, 18.318], [0.698, 9.643, 19.257], [5.235, 1.629, 23.21], [3.485, 8.292, 22.726], [1.733, 5.438, 24.736], [5.233, 5.438, 24.738], [5.199, 5.637, 18.283], [1.733, 1.628, 23.213], [8.735, 2.998, 24.686], [9.216, 3.384, 16.397], [3.408, 6.208, 19.016], [8.73, 5.438, 24.739], [6.982, 5.764, 22.923], [1.474, 6.698, 16.746], [6.987, 8.293, 22.726], [1.733, 8.247, 24.68], [6.986, 0.516, 22.923], [1.734, 0.188, 24.738], [3.485, 8.021, 20.417], [10.482, 4.292, 24.315], [1.88, 9.555, 15.437], [5.976, 3.907, 17.411], [8.764, 7.003, 21.085], [8.735, 1.63, 23.214], [10.481, 5.765, 22.925], [8.536, 4.416, 20.195], [5.227, 6.179, 15.289], [4.281, 0.945, 13.336], [4.913, 7.101, 14.114], [10.334, 4.476, 18.532], [0.221, 2.342, 16.892], [1.74, 4.362, 20.271], [4.754, 2.126, 14.143], [2.033, 3.989, 16.889], [1.114, 8.67, 17.162], [6.917, 1.816, 16.089], [5.11, 8.916, 17.069], [9.157, 0.709, 17.643], [6.904, 6.283, 19.125], [8.141, 10.334, 15.758], [5.329, 2.065, 17.464], [5.546, 6.934, 16.753], [5.184, 7.154, 21.145], [8.895, 7.063, 14.055], [1.87, 1.854, 21.101], [6.725, 9.916, 20.351], [5.978, 3.044, 13.997], [3.5, 3.425, 12.05], [1.83, 0.371, 12.608], [3.436, 2.344, 18.922], [8.282, 0.144, 19.382], [5.893, 9.122, 12.466], [8.917, 4.072, 13.635]]}, "structure_after_r2SCAN": {"cell_angstrom": [10.5, 10.5, 30.0], "elements": "O O O O O O Si O O O O O Si Si O O Si O O Si O O Si Si O O O Si O Si Si O O O O O Si O O O Si O O Si Si Si O Si Si Si Si Si O O Si Si O O O O O Si O O Si O O O O O O O Hf O Hf Hf O Hf Hf Hf O Hf O O O O O O O Hf Hf O Hf Hf O O O O Hf O O O Hf O O O O Hf O O O O O Hf O O O Hf Hf Hf O Hf O O O Hf Hf O O O O O O O O O O Hf Hf O O O Hf O O Be O O O U O Be O U O U O O U U O O O O O O O O O U O O", "tags": "1101110100001111010000111111010101100110101000101111100111111001100000012111212122221221212121112122112121121112211121111222212211221222212111221111111111111111111111111111", "positions_angstrom": [[8.886, 3.066, 11.468], [10.511, 9.82, 13.742], [5.738, 10.232, 6.372], [4.553, 0.981, 17.594], [7.67, 8.884, 15.872], [8.749, 9.238, 12.001], [6.43, 6.566, 7.601], [10.014, 5.447, 11.209], [1.25, 0.537, 7.486], [0.655, 1.933, 5.365], [3.642, 8.702, 6.811], [6.142, 5.999, 9.122], [3.47, 4.426, 15.547], [4.94, 6.542, 10.072], [10.045, 1.343, 9.164], [4.464, 2.739, 9.466], [0.728, 7.141, 8.002], [2.154, 1.737, 9.606], [9.621, 7.134, 5.455], [8.644, 1.46, 8.34], [10.139, 5.967, 7.759], [3.02, 0.403, 5.693], [4.663, 3.644, 10.795], [7.541, 10.242, 12.387], [9.89, 1.548, 14.998], [7.367, 0.95, 11.355], [0.41, 7.747, 12.124], [2.31, 4.357, 12.557], [0.461, 9.756, 5.26], [8.317, 7.404, 15.493], [0.999, 1.764, 8.522], [4.287, 5.154, 10.473], [2.16, 6.698, 7.349], [0.925, 7.142, 9.632], [6.207, 3.366, 11.224], [4.944, 6.432, 6.886], [1.363, 0.512, 5.869], [7.688, 2.434, 9.226], [2.818, 4.682, 14.085], [7.773, 0.113, 8.114], [3.725, 1.309, 9.514], [8.379, 9.39, 5.943], [0.478, 2.498, 19.141], [7.14, 9.61, 7.0], [4.124, 10.233, 6.75], [3.674, 7.267, 7.521], [5.29, 10.143, 15.34], [10.28, 2.947, 6.35], [0.738, 6.526, 11.122], [5.05, 8.292, 12.725], [9.85, 8.571, 12.991], [7.515, 2.485, 10.833], [0.846, 3.599, 12.522], [0.056, 8.493, 7.406], [9.87, 8.713, 5.953], [3.841, 10.931, 12.422], [8.893, 9.317, 18.974], [2.04, 5.751, 11.744], [4.502, 5.577, 16.004], [3.791, 9.321, 12.717], [9.105, 6.831, 16.795], [9.252, 5.818, 6.403], [8.962, 2.128, 6.888], [5.238, 7.408, 11.37], [9.828, 4.157, 12.187], [9.746, 4.379, 5.759], [3.961, 7.389, 9.116], [6.796, 8.162, 7.664], [7.65, 5.815, 6.808], [4.055, 0.388, 8.244], [0.745, 3.134, 7.665], [4.208, 0.555, 10.84], [5.674, 7.588, 23.117], [5.692, 5.018, 19.989], [3.981, 4.006, 20.578], [7.698, 4.255, 14.902], [5.674, 3.704, 24.591], [7.351, 8.645, 20.366], [3.924, 5.0, 24.221], [2.518, 1.38, 19.312], [2.174, 3.704, 24.593], [7.425, 10.251, 24.218], [10.924, 1.221, 22.832], [7.424, 3.75, 22.636], [1.528, 2.607, 15.109], [5.677, 8.956, 24.588], [5.674, 0.896, 24.643], [9.684, 10.578, 21.023], [3.922, 3.749, 22.636], [1.276, 0.745, 14.191], [3.924, 10.25, 24.218], [4.345, 3.001, 15.605], [7.422, 5.0, 24.221], [9.325, 6.575, 18.748], [7.028, 10.967, 17.421], [10.25, 9.568, 16.392], [3.924, 1.222, 22.829], [0.612, 7.606, 18.868], [9.172, 7.586, 23.119], [10.928, 9.0, 22.632], [3.671, 10.594, 20.221], [7.351, 2.559, 18.989], [10.924, 10.248, 24.22], [3.226, 9.157, 18.023], [3.925, 6.473, 22.832], [2.146, 8.032, 20.97], [5.616, 2.748, 21.085], [2.174, 7.586, 23.116], [9.071, 2.622, 20.977], [1.808, 1.433, 17.331], [5.676, 8.959, 18.856], [9.175, 8.955, 24.59], [9.174, 0.897, 24.648], [7.306, 3.83, 20.568], [7.192, 6.224, 15.173], [7.83, 0.409, 13.881], [10.925, 3.748, 22.639], [10.828, 3.998, 20.382], [10.839, 8.93, 20.502], [2.03, 6.028, 18.173], [1.104, 10.296, 19.232], [5.675, 2.337, 23.118], [3.925, 8.999, 22.634], [2.174, 6.146, 24.644], [5.674, 6.146, 24.645], [5.64, 6.145, 18.187], [2.174, 2.336, 23.12], [9.176, 3.705, 24.593], [9.513, 3.906, 16.302], [3.849, 6.699, 18.9], [9.17, 6.146, 24.647], [7.423, 6.472, 22.831], [1.866, 7.31, 16.658], [7.428, 9.001, 22.633], [2.174, 8.954, 24.587], [7.427, 1.224, 22.83], [2.175, 0.895, 24.646], [3.918, 8.681, 20.264], [10.923, 5.0, 24.222], [2.29, 10.114, 15.456], [6.367, 4.379, 17.364], [9.176, 7.703, 20.906], [9.176, 2.337, 23.122], [10.922, 6.472, 22.833], [8.978, 5.042, 20.176], [5.456, 6.626, 15.231], [4.778, 1.35, 13.342], [5.045, 7.375, 14.004], [10.747, 5.046, 18.456], [0.522, 2.88, 16.798], [2.163, 4.99, 20.156], [5.116, 2.611, 14.089], [2.34, 4.488, 16.793], [1.473, 9.254, 17.126], [7.219, 2.374, 15.899], [5.41, 9.481, 16.985], [9.436, 1.322, 17.478], [7.321, 6.953, 18.981], [8.459, 10.943, 15.776], [5.728, 2.492, 17.418], [5.661, 7.484, 16.669], [5.607, 7.843, 21.048], [9.191, 7.612, 14.149], [2.302, 2.535, 20.967], [7.136, 10.644, 20.299], [6.189, 3.702, 13.932], [3.49, 3.404, 11.936], [2.292, 0.906, 12.603], [3.956, 3.007, 18.831], [8.794, 0.893, 19.486], [6.283, 9.332, 12.61], [9.088, 4.502, 13.579]]}, "run_times": ["melt and quench of 2 cells with the learned potential PET-MAD, 64 runs (172 atoms): 2,895 to 4,950 s each on 4 vCPUs (AMD EPYC, Intel Xeon).", "r²SCAN relaxation, 128 runs (172 atoms): 465 to 4,455 s each on 16 vCPUs (AMD EPYC, Intel Xeon).", "HSE06 single point, 4 runs (172 atoms): 569 to 924 s each on 16 vCPUs (AMD EPYC)."]}